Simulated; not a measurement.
{"formula": "Cu8Zn3", "space_group": "C2/m", "property": "electric field gradients and quadrupole couplings", "method": {"name": "r²SCAN", "program": "dft", "known_error": "In our tests on 74 crystals, 83 quadrupole couplings of various elements lay typically 10% from the measured ones, and within 25% four times in five, though small ones can be far off."}, "notes": ["The gradients are for atoms at rest. Vzz is the tensor's principal value of largest size. A coupling is the size of eQVzz/h, for the isotope's tabulated quadrupole moment Q (Stone, IAEA, INDC(NDS)-0833, 2021). A site's number counts its element's sites in the structure's order."], "caution": "Some of these results are doubtful; see the notes after them.", "values": {"sites": {"Cu1": {"Vzz_1e21_V_per_m2": 0.91, "asymmetry": 0.11, "Vzz_axis": "at 45° to its shortest bond (to Zn)", "isotope": "63Cu", "quadrupole_coupling_size_MHz": 4.86, "highest_NQR_line_MHz": 2.44}, "Cu2": {"Vzz_1e21_V_per_m2": 1.01, "asymmetry": 0.12, "Vzz_axis": "at 83° to its shortest bond (to Cu)", "isotope": "63Cu", "quadrupole_coupling_size_MHz": 5.39, "highest_NQR_line_MHz": 2.7}, "Cu3": {"Vzz_1e21_V_per_m2": -0.87, "asymmetry": 0.09, "Vzz_axis": "towards a neighbouring Cu", "isotope": "63Cu", "quadrupole_coupling_size_MHz": 4.6, "highest_NQR_line_MHz": 2.3}, "Cu4": {"Vzz_1e21_V_per_m2": -1.86, "asymmetry": 0.03, "Vzz_axis": "at 41° to its shortest bond (to Cu)", "isotope": "63Cu", "quadrupole_coupling_size_MHz": 9.88, "highest_NQR_line_MHz": 4.94}, "Zn1": {"Vzz_1e21_V_per_m2": -0.37, "asymmetry": 0.4, "isotope": "67Zn", "quadrupole_coupling_size_MHz": 1.1, "highest_NQR_line_MHz": 0.32}, "Zn2": {"Vzz_1e21_V_per_m2": 0.87, "asymmetry": 0.01, "isotope": "67Zn", "quadrupole_coupling_size_MHz": 2.56, "highest_NQR_line_MHz": 0.769}}}, "structure": {"cell": {"a": 8.108, "b": 3.626, "c": 9.273, "beta": 105.17}, "sites": [["Cu", "4i", 0.1817, 0, 0.2715], ["Cu", "4i", 0.2733, 0, 0.9106], ["Cu", "4i", 0.3636, 0, 0.5466], ["Cu", "4i", 0.4551, 0, 0.1824], ["Zn", "2a", 0, 0, 0], ["Zn", "4i", 0.0938, 0, 0.6392]], "relaxed_in": "r²SCAN", "starting_structure": "a calculated one from the Alexandria database"}, "ground_state": {"method": "r²SCAN", "program": "dft", "energy_above_hull_meV_per_atom": 3, "magnetic_order": "none"}, "notes_on_the_results": {"notes": ["At Cu1, a coarser mesh of k-points changes the gradient by 15%.", "At Cu2, a coarser mesh of k-points changes the gradient by 14%.", "At Cu3, a coarser mesh of k-points changes the gradient by 17%.", "At Cu4, a coarser mesh of k-points changes the gradient by 8%.", "By Löwdin's projections, Cu1's d orbitals hold 9.81 electrons, and dxy + dx²−y² − (dxz + dyz)/2 − dz² is 0.00, with z along the axis of Vzz; Cu2's d orbitals hold 9.81 electrons, and dxy + dx²−y² − (dxz + dyz)/2 − dz² is 0.00, with z along the axis of Vzz; Cu4's d orbitals hold 9.82 electrons, and dxy + dx²−y² − (dxz + dyz)/2 − dz² is −0.01, with z along the axis of Vzz. These counts move charge from anions to cations, so they compare only between sites with like neighbours, and to about 0.03 electron. A positive imbalance makes Vzz more positive, but uneven p orbitals, which aren't counted, often outweigh it.", "At Zn1 and Zn2, a coarser mesh of k-points may change the gradient by up to a quarter, or by 0.04 × 10²¹ V/m² where it is small."]}, "run_times": {"this_property": ["r²SCAN single point with electric field gradients, 2 runs (11 atoms): 17 s (768 k-points) and 39 s (1,620 k-points) on 16 vCPUs (AMD EPYC).", "r²SCAN single point (11 atoms, 768 k-points): 24 s on 16 vCPUs (AMD EPYC).", "Together these used 21 vCPU-minutes."]}}